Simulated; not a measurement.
{"formula": "RbBS2", "space_group": "R-3c", "property": "lattice thermal conductivity", "of": {"temperature_K": 600}, "method": {"name": "the phonons' Boltzmann equation with three-phonon, four-phonon and isotope scattering, and wave-like tunnelling between branches, on forces from r²SCAN+rVV10", "program": "The DFT code, phono3py 4.13 and FourPhonon 1.3, with our own scripts for the force constants", "known_error": "In our tests near 300 K, some in PBEsol, crystals that were too anharmonic for this method or had imaginary modes came out at 0.3 to 4 times the measured value."}, "notes": ["An element's sites are numbered in the order in which the structure lists them.", "Wavevectors q are in the reciprocal axes of the conventional cell. After ≡ comes the shortest equivalent one.", "The remaining notes are on the crystal's structure and ground state.", "The gap in r²SCAN+rVV10 is typically 20 to 30% too narrow, by our tests."], "caution": "Some of these results are doubtful; see the notes after them.", "values": {"conductivity_W_per_m_K": null}, "structure": {"cell": {"a": 15.908, "c": 8.702}, "sites": [["Rb", "18e", 0.4472, 0, 0.25], ["B", "18e", 0.1132, 0, 0.25], ["S", "18e", 0.2246, 0, 0.25], ["S", "18e", 0.8828, 0, 0.25]], "relaxed_in": "r²SCAN+rVV10", "starting_structure": "a measured one from the Crystallography Open Database"}, "ground_state": {"method": "r²SCAN+rVV10", "program": "dft", "energy_above_hull_meV_per_atom": 0, "magnetic_order": "none"}, "notes_on_the_results": {"notes": ["The conductivity isn't settled, since at 600 K the calculated widths of its phonons are on average 47.0% of their frequencies, counting none as over 100%, and we trust this perturbation theory only up to 8%. Without four-phonon scattering, whose calculated rates are unsure once they are so high, the mean width would be 9.2%. The fitted force constants give no imaginary phonon.", "The solution itself came to 0.41 W/(m K), as a mean over directions. That and the figures below may be far off, and count as no values. In our tests, crystals that were too anharmonic mostly came out at 0.4 to 0.9 times their measured conductivities, but CuI at 4 times. The force constants were fitted to the forces in 58 randomly displaced supercells, with Born charges found by perturbation theory with r²SCAN.", "By direction, the solution came to 0.57 W/(m K) in the plane of a and b, and 0.08 along c.", "The heat capacity is 1.45 MJ/(m³ K). In displacements as large as classical thermal motion's, the cubic forces are 25% of the harmonic ones. The strongest bonds set that figure, which says little of a loosely held atom. Over all the modes, most of which carry little heat, the phonons' widths are on average 47.0% of their frequencies, and would be 9.2% without four-phonon scattering. Four-phonon collisions make 69% of the scattering of those that carry the heat.", "Half of the heat is carried by phonons below 68 cm⁻¹, and nine tenths below 138, in a spectrum that reaches 945 and whose widest gap runs from 479 to 783. Half is carried by free paths of over 0.14 nm, in modes that hold 4.9% of the heat capacity. Half is carried by phonons that are faster than 0.93 km/s, and half by those that live longer than 0.17 ps. These medians follow whichever modes still carry the heat, so more scattering can raise them. Those figures are of the mean over directions. In the worst one, half of the heat is carried by modes that hold 2.0% of the heat capacity, and the carriers' velocities have a median component that way of 0.88 km/s, and their lifetimes a median of 0.19 ps. In the best, those are 2.5%, 0.63 km/s and 0.16 ps.", "By frequency, in steps of 50 cm⁻¹ from zero, the shares of the heat are 27, 42, 23, 1, 1 and 0%, with 5% above 300. By branch, counted from the lowest at each wavevector, the first 6 carry 10, 4, 2, 2, 2 and 1%, and the other 66 together 79%.", "These are the 8 modes with the largest shares of the heat on this mesh of 189 wavevectors, each with its number of equivalent wavevectors, its frequency, speed and lifetime, and their joint share: branch 1 at q = (0, 0, 1/7), ×2, 7 cm⁻¹, 1.3 km/s, 2.1 ps, 2.7%; branch 2 at q = (0, 0, 1/7), ×2, 7 cm⁻¹, 1.3 km/s, 2.1 ps, 2.7%; branch 1 at q = (1/3, 0, 1/7), ×6, 16 cm⁻¹, 1.5 km/s, 0.29 ps, 1.8%; branch 29 at q = (1/3, 1/3, 0), ×6, 115 cm⁻¹, 1.7 km/s, 0.28 ps, 1.5%; branch 28 at q = (1/3, 1/3, 1/7), ×12, 114 cm⁻¹, 1.1 km/s, 0.32 ps, 1.4%; branch 19 at q = (1/3, 2/3, 3/7), ×6, 77 cm⁻¹, 1.6 km/s, 0.26 ps, 1.2%; branch 1 at q = (0, 1/3, 1/7), ×6, 12 cm⁻¹, 1.3 km/s, 0.26 ps, 1.1%; branch 4 at q = (1/3, 0, 0), ×6, 29 cm⁻¹, 3.0 km/s, 0.03 ps, 1.0%. The modes nearest Γ also stand for the longer waves that the mesh misses, so their shares, and those of the lowest frequencies, depend on the mesh. The four-phonon rates are sampled at random, so the lifetime and share of a mode that is scattered mostly that way can be far off.", "It would be 24% higher without four-phonon scattering, the same with one isotope of each element, and the same by relaxation times. Tunnelling between modes gives 97% of it, or 0.39 W/(m K), which is left out of the shares of the heat above. In grains of 100 nm, whose walls scatter every phonon, it is 0.41 W/(m K), or 100% as much. That includes 0.39 W/(m K) of tunnelling, which was calculated again with the walls' scattering added to the modes' widths. Of the heat in those grains, tunnelling aside, half is carried below 68 cm⁻¹ and nine tenths below 138, and the lowest three branches carry 16%. With tunnelling, the conductivity within such a grain is 0.57 W/(m K) along a, 0.57 along b and 0.08 along c. Tunnelling isn't calculated again for the mean values without four-phonon scattering and with one isotope of each element, but is held at 0.39 W/(m K).", "By the fitted force constants, the lowest optical mode at Γ is 21 cm⁻¹, with 55% of its kinetic energy on S (48% on S2), 35% on Rb and 11% on B; and the lowest mode of the waves that double the cell, at q = (0, 1/2, 1) ≡ (1/2, 1/2, 0), is 17 cm⁻¹, with 56% of its kinetic energy on S (41% on S2 and 15% on S1) and 40% on Rb. Under 40 cm⁻¹ the fit can be off by tens of cm⁻¹, and can hide a weak instability. A mode can be low because its atoms are heavy, so these shares needn't show which atom is held most loosely.", "At 600 K its phonons are strongly damped. Heat then also shifts their frequencies, which is left out, and can change the value by a third or more. The widths and the four-phonon share may be too high, and the conductivity too low, since the crystal has stiff bonds, with phonons up to 945 cm⁻¹, and where such bonds swing, as in a molecular ion, this method can overstate four-phonon scattering.", "In its harmonic spectrum, by frozen waves, a mode at Γ or on the zone's boundary is too soft, beside the calculation's noise, to be sure of its frequency or that it's real."]}, "run_times": {"this_property": ["Drawing of randomly displaced supercells: 2 s on 4 vCPUs (Intel Xeon).", "r²SCAN+rVV10 single point, 62 runs: from 9 s (96 atoms, 2 k-points) to 92 s (120 atoms, 12 k-points) on 16 vCPUs, summing to 21 min.", "r²SCAN DFPT permittivity and Born charges with their ground state (24 atoms, 3×3×3 k-mesh, further k-points of its own for the field's response): 43 s on 16 vCPUs (Intel Xeon).", "phono3py and FourPhonon, phonon Boltzmann transport with three-phonon scattering and randomly sampled four-phonon processes, after a fit of force constants to given forces (24 atoms, 189 three-phonon q-points): 2.6 min on 16 vCPUs (AMD EPYC).", "Together these used 6.5 vCPU-hours."]}}